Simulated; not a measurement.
{"formula": "TiPtGe", "space_group": "Pnma", "property": "band gap", "method": {"name": "HSE06, without phonons or spin–orbit coupling, but for the values that name the coupling", "program": "dft", "known_error": "In our tests HSE06 closed several narrow gaps, of up to 0.3 eV, and an optical one of 0.75 eV. A zero can also be false where the real crystal has a lower symmetry."}, "caution": "The crystal's structure or ground state is in some doubt; see the notes after the results.", "values": {"band_gap_eV": 0.0, "band_gap_with_spin_orbit_eV": 0.0}, "structure": {"cell": {"a": 6.406, "b": 3.88, "c": 7.516}, "sites": [["Ti", "4c", 0.0314, 0.25, 0.1819], ["Pt", "4c", 0.1458, 0.25, 0.5648], ["Ge", "4c", 0.2451, 0.25, 0.8788]], "relaxed_in": "r²SCAN", "starting_structure": "a calculated one from the Materials Cloud three-dimensional crystals database, as copied in the data set Massive Atomic Diversity"}, "ground_state": {"method": "r²SCAN", "program": "dft", "energy_above_hull_meV_per_atom": 131, "band_gap_eV": 0.0, "band_gap_with_spin_orbit_eV": 0.0, "magnetic_order": "none"}, "notes_on_the_results": {"notes": ["The valence and conduction bands overlap, by at least 0.14 eV.", "When HSE06 is made self-consistent with spin–orbit coupling, any gap is still under 0.05 eV.", "The remaining notes are on the crystal's structure and ground state.", "The crystal lies 131 meV per atom above another structure of this formula, one from the Materials Project in space group F-43m.", "The ground state's bands, in r²SCAN, touch or overlap only slightly, and that functional can close a real gap."]}, "run_times": {"this_property": ["HSE06 single point with band energies (12 atoms, 108 k-points, bands at 11 k-points): 5.2 min on 16 vCPUs (AMD EPYC).", "HSE06+SOC single point with band energies (12 atoms, 108 k-points, bands at 2 k-points): 14 min on 32 vCPUs (AMD EPYC).", "Together these used 8.7 vCPU-hours."]}}